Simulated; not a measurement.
{"formula": "LaSc2Ga6", "space_group": "P6/mmm", "property": "plasma frequency and Fermi velocity", "method": {"name": "r²SCAN", "program": "The DFT code and BoltzTraP2 26.3.1", "known_error": "In our tests on 28 metals, its plasma frequencies missed the measured ones by 13% in the median and were mostly too high, most of all in the magnets Fe and FeSn, at 1.7 and 2.6 times the measured."}, "notes": ["BoltzTraP2 interpolated the bands from 252 irreducible k-points. The sums over the Fermi surface are at 300 K, without spin–orbit coupling. The plasma frequency is Drude's, unscreened. All electrons are taken to have one mean free path λ, which isn't calculated. Correlations that make electrons heavier are left out."], "structure": {"cell": {"a": 7.228, "c": 4.078}, "sites": [["La", "1a", 0, 0, 0], ["Sc", "2c", "1/3", "2/3", 0], ["Ga", "6k", 0.3377, 0, 0.5]], "relaxed_in": "r²SCAN", "starting_structure": "a calculated one from the Alexandria database"}, "values": {"plasma_frequency_eV": 3.98, "rms_fermi_velocity_1e5_m_per_s": 5.36, "resistivity_times_mean_free_path_1e-16_ohm_m2": 17.5, "lowest_plasma_frequency_eV": 3.56, "highest_plasma_frequency_eV": 4.18, "resistivity_times_mean_free_path_along_best_axis_1e-16_ohm_m2": 16.6, "resistivity_times_mean_free_path_along_worst_axis_1e-16_ohm_m2": 19.8}, "ground_state": {"method": "r²SCAN", "program": "dft", "energy_above_hull_meV_per_atom": 79, "magnetic_order": "none"}, "notes_on_the_results": {"notes": ["The plasma frequency is 4.18 eV in the ab plane and 3.56 along c, with a root mean square of 3.98. On their own k-mesh, these sums have 0.43 states per eV and atom at the Fermi level.", "The resistivity times λ is 16.6 × 10⁻¹⁶ Ω m² in the ab plane and 19.8 along c, with a harmonic mean of 17.5."]}, "run_times": {"this_property": ["r²SCAN single point with band energies, 2 runs (9 atoms, 360 k-points): 38 s (bands at 56 k-points) and 48 s (bands at 108 k-points) on 4 vCPUs (Intel Xeon).", "r²SCAN single point with band energies, 3 runs (9 atoms, 360 k-points): from 6 s (bands at 252 k-points) to 17 s (bands at 320 k-points) on 16 vCPUs (AMD EPYC), summing to 31 s.", "BoltzTraP2, band interpolation and Boltzmann transport, 3 runs (9 atoms, 6 bands): from 5 s (108 irreducible k-points) to 6 s (252 irreducible k-points) on 4 vCPUs (AMD EPYC), summing to 17 s.", "Together these used 15 vCPU-minutes."]}}